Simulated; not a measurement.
{"formula": "Tl2AgCrBr6", "space_group": "P2_1/c", "property": "Bader charges", "method": {"name": "r²SCAN+U+rVV10 (U = 1 eV on Cr), with Bader's analysis of the density", "program": "our DFT code", "known_error": "In our tests on over 100 crystals, our DFT code's and VASP's mean charges of an element differed by 0.01 e in the median, and by about 0.3 e at most, in perchlorates, where our DFT code's match a calculation with all the electrons."}, "notes": ["A Bader charge is not an oxidation state: in a salt it's usually smaller, and in an alloy it also counts how the atoms share the space.", "Our own script averages the atoms' charges, and gives any maximum of the density on a bond between two like atoms of a non-metal or metalloid to those atoms.", "The values leave out spin–orbit coupling.", "The remaining notes are on the crystal's structure and ground state.", "In our tests on five chlorides and bromides, the gap in r²SCAN with a U was up to 1.5 eV too narrow.", "r²SCAN+U+rVV10 can choose the wrong magnetic order, or give one to a crystal that really has none."], "values": {"mean_charges_e": {"Tl": 0.72, "Ag": 0.58, "Cr": 1.48, "Br": -0.58}, "mean_basin_volumes_Å3": {"Tl": 30.7, "Ag": 18.9, "Cr": 10.3, "Br": 32.1}}, "structure": {"cell": {"a": 7.225, "b": 7.421, "c": 12.728, "beta": 123.83}, "sites": [["Tl", "4e", 0.2299, 0.0651, 0.7501], ["Ag", "2a", 0, 0, 0], ["Cr", "2d", 0.5, 0, 0.5], ["Br", "4e", 0.18, 0.188, 0.4675], ["Br", "4e", 0.2877, 0.7138, 0.4739], ["Br", "4e", 0.3294, -0.004, 0.2642]], "relaxed_in": "r²SCAN+U+rVV10 (U = 1 eV on Cr)", "starting_structure": "a calculated one from the Alexandria database"}, "ground_state": {"method": "r²SCAN+U+rVV10", "program": "our DFT code", "energy_above_hull_meV_per_atom": 15, "magnetic_order": "antiferromagnetic"}, "run_times": {"this_property": ["Our DFT code, r²SCAN+U+rVV10 single point with Bader charges (40 atoms, 36 k-points, spin-polarised): 2.5 min on 16 vCPUs (Intel Xeon)."]}}